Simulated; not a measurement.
{"formula": "Tl2Ca(CO3)2", "space_group": "R-3m", "property": "relaxed structure and formation energy", "method": {"name": "r²SCAN+rVV10", "program": "our DFT code", "known_error": "On layered crystals in our tests, it missed measured formation enthalpies by 0.08 eV per atom and volumes by 1.9% on average. Its competing phases and elements may have used any of our builds. Put on one zero, their energies agreed within 0.13 meV per atom in nine of ten, but about one magnetic run in fifty ended in another state."}, "notes": ["A learned potential took the relaxation's first steps, and DFT finished it. No distortion of lower symmetry was looked for, except any that an order of spins or orbitals brings, so the crystal may be unstable against one.", "The values with spin–orbit coupling rest on a further run, with no atom moved. All the others leave it out. In our tests on six compounds, our DFT code and VASP differed by 0.01 eV per atom on average in the coupling's effect on the formation energy.", "The hull is built from a list of measured and predicted phases of these elements, in the same method. Most of those were relaxed by a learned potential and then loosely by DFT, which in a few left the potential's cell as it was.", "Without spin–orbit coupling, which lowers free atoms of Tl, Pb, Bi and Po, the cohesive energy is too high.", "Our list of phases has no other structure of this formula, so none was compared.", "The gap in r²SCAN+rVV10 is typically 20 to 30% too narrow, by our tests.", "With spin–orbit coupling a gap in r²SCAN+rVV10 is usually too narrow, so it needn't be nearer the real one than the gap without."], "values": {"formation_energy_eV_per_atom": -1.807, "energy_above_hull_meV_per_atom": 0, "cohesive_energy_eV_per_atom": 5.39, "band_gap_eV": 4.05, "gap_is_direct": false, "least_direct_gap_eV": 4.12, "density_g_per_cm3": 5.93, "volume_Å3_per_atom": 14.49, "magnetic_order": "none", "formation_energy_with_spin_orbit_eV_per_atom": -1.774, "band_gap_with_spin_orbit_eV": 3.75, "least_direct_gap_with_spin_orbit_eV": 3.79, "dimensions_of_bonding": 3, "is_polar": false, "nearest_neighbours_Å": {"C–O": 1.29, "Ca–O": 2.3, "Tl–O": 2.89}, "neighbours": {"Tl": "9 O (6 at 2.89 and 3 at 3.16 Å) and 3 Tl at 3.55 Å", "Ca": "6 O at 2.30 Å [CaO₆ octahedron]", "C": "3 O at 1.29 Å", "O": "1 C at 1.29 Å, 1 Ca at 2.30 Å and 3 Tl (2 at 2.89 and 1 at 3.16 Å)"}, "shortest_distances_of_other_pairs_Å": {"Tl–C": 3.28, "Tl–Ca": 3.88}, "lowest_mixture_of_other_formulas": [{"formula": "Tl2CO3", "space_group": "C2/m", "share_of_atoms": 0.545, "formation_energy_eV_per_atom": -1.243, "structure_is_from": "the Materials Project"}, {"formula": "CaCO3", "space_group": "Pnma", "share_of_atoms": 0.455, "formation_energy_eV_per_atom": -2.484, "structure_is_from": "the Materials Project"}], "energy_above_that_mixture_meV_per_atom": 0}, "structure": {"cell": {"a": 5.451, "c": 18.586}, "sites": [["Tl", "6c", 0, 0, 0.211], ["Ca", "3a", 0, 0, 0], ["C", "6c", 0, 0, 0.4061], ["O", "18h", 0.1363, 0.8637, 0.5934]], "relaxed_in": "r²SCAN+rVV10", "before_relaxation": {"source": "a calculated one, made by putting other elements into a structure from the Materials Project or the Crystallography Open Database and relaxing it with the learned potential PET-OMat", "space_group": "R-3m", "cell": {"a": 5.465, "c": 20.425}, "sites": [["Tl", "6c", 0, 0, 0.2122], ["Ca", "3a", 0, 0, 0], ["C", "6c", 0, 0, 0.4029], ["O", "18h", 0.1374, 0.8626, 0.5964]]}}, "notes_on_the_results": {"notes": ["Through its 9 O, Tl shares faces with 3 Tl and 1 Ca, edges with 3 Ca and 3 C, and corners with 6 Tl and 3 C. Through its 6 O, Ca shares faces with 2 Tl, edges with 6 Tl, and corners with 6 C. Through its 3 O, C shares edges with 3 Tl, and corners with 3 Tl and 3 Ca.", "The crystal's strongest bonds, judged by their lengths, formed layers before its relaxation, and now form a three-dimensional network. A bond that joins them, Tl–O, has shortened from 3.44 to 3.16 Å.", "The formation energy is relative to hcp Tl, fcc Ca, graphite and O₂ molecules.", "No moments survive from a start with parallel spins.", "The band gap is indirect, from Γ to the zone-boundary point k = (0, 0.5, 1). The least direct gap lies at Γ. Here k is in the reciprocal axes of the conventional cell."]}, "run_times": {"relaxation_and_ground_state": ["Our DFT code, r²SCAN+rVV10 single point, 2 runs (11 atoms): 5 s (50 k-points) and 9 s (108 k-points, spin-polarised) on 4 vCPUs (Intel Xeon).", "Our DFT code, r²SCAN+rVV10 relaxation (11 atoms, 108 k-points, 9 steps): 11 s on 16 vCPUs (AMD EPYC).", "Our DFT code, r²SCAN+rVV10 relaxation (11 atoms, 245 k-points, 2 steps): 7 s on 4 vCPUs (AMD EPYC 9R45).", "Our DFT code, r²SCAN+rVV10 single point with band energies (11 atoms, 108 k-points, bands at 61 k-points): 10 s on 4 vCPUs (Intel Xeon Platinum 8488C).", "Our DFT code, r²SCAN+rVV10 single point with band energies (11 atoms, 108 k-points, bands at 20 k-points): 2 s on one H100 GPU.", "Our DFT code, r²SCAN+rVV10+SOC single point with band energies (11 atoms, 50 k-points, bands at 7 k-points): 10 s on 4 vCPUs (Intel Xeon).", "Our DFT code, r²SCAN+rVV10+SOC single point with band energies (11 atoms, 50 k-points, with a search for the band edges over many further k-points): 3 s on one H100 GPU.", "Together these used 5.7 vCPU-minutes and 6 s of an H100."]}}